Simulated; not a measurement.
{"formula": "Mo4ZnAlC2", "space_group": "P-6m2", "property": "plasma frequency and Fermi velocity", "method": {"name": "r²SCAN", "program": "The DFT code and BoltzTraP2 26.3.1", "known_error": "In our tests on 28 metals, its plasma frequencies missed the measured ones by 13% in the median and were mostly too high, most of all in the magnets Fe and FeSn, at 1.7 and 2.6 times the measured."}, "notes": ["BoltzTraP2 interpolated the bands from 364 irreducible k-points. The sums over the Fermi surface are at 300 K, without spin–orbit coupling. The plasma frequency is Drude's, unscreened. All electrons are taken to have one mean free path λ, which isn't calculated. Correlations that make electrons heavier are left out."], "values": {"plasma_frequency_eV": 4.63, "rms_fermi_velocity_1e5_m_per_s": 5.06, "resistivity_times_mean_free_path_1e-16_ohm_m2": 12.2, "lowest_plasma_frequency_eV": 2.38, "highest_plasma_frequency_eV": 5.42, "resistivity_times_mean_free_path_along_best_axis_1e-16_ohm_m2": 9.11, "resistivity_times_mean_free_path_along_worst_axis_1e-16_ohm_m2": 37.4}, "structure": {"cell": {"a": 3.024, "c": 13.348}, "sites": [["Mo", "2g", 0, 0, 0.3388], ["Mo", "2h", "1/3", "2/3", 0.1622], ["Zn", "1a", 0, 0, 0], ["Al", "1d", "1/3", "2/3", 0.5], ["C", "2i", "2/3", "1/3", 0.2491]], "relaxed_in": "r²SCAN", "starting_structure": "a calculated one from the Open Quantum Materials Database"}, "ground_state": {"method": "r²SCAN", "program": "dft", "energy_above_hull_meV_per_atom": 97, "magnetic_order": "none"}, "notes_on_the_results": {"notes": ["The plasma frequency is 5.42 eV in the ab plane and 2.38 along c, with a root mean square of 4.63. On their own k-mesh, these sums have 0.42 states per eV and atom at the Fermi level.", "The resistivity times λ is 9.11 × 10⁻¹⁶ Ω m² in the ab plane and 37.4 along c, with a harmonic mean of 12.2."]}, "run_times": {"this_property": ["r²SCAN single point with band energies, 2 runs (8 atoms, 507 k-points): 19 s (bands at 81 k-points) and 26 s (bands at 156 k-points) on 4 vCPUs (AMD EPYC).", "r²SCAN single point with band energies, 3 runs (8 atoms, 507 k-points): from 9 s (bands at 364 k-points) to 15 s (bands at 320 k-points) on 16 vCPUs, summing to 36 s.", "BoltzTraP2, band interpolation and Boltzmann transport, 3 runs (8 atoms, 6 bands): from 6 s (81 irreducible k-points) to 9 s (364 irreducible k-points) on 4 vCPUs (AMD EPYC), summing to 23 s.", "Together these used 14 vCPU-minutes."]}}